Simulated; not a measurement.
{"formula": "Pb2Cd3(SeO3)4I2", "space_group": "P2/c", "property": "Bader charges", "method": {"name": "r²SCAN, with Bader's analysis of the density", "program": "our DFT code", "known_error": "In our tests on over 100 crystals, our DFT code's and VASP's mean charges of an element differed by 0.01 e in the median, and by about 0.3 e at most, in perchlorates, where our DFT code's match a calculation with all the electrons."}, "notes": ["A Bader charge is not an oxidation state: in a salt it's usually smaller, and in an alloy it also counts how the atoms share the space.", "Our own script averages the atoms' charges, and gives any maximum of the density on a bond between two like atoms of a non-metal or metalloid to those atoms.", "The values leave out spin–orbit coupling.", "The remaining notes are on the crystal's structure and ground state.", "The gap in r²SCAN is typically 20 to 30% too narrow, by our tests.", "With spin–orbit coupling a gap in r²SCAN is usually too narrow, so it needn't be nearer the real one than the gap without."], "caution": "The crystal's structure or ground state is in some doubt; see the notes after the results.", "values": {"mean_charges_e": {"Pb": 1.37, "Cd": 1.43, "Se": 2.03, "I": -0.64, "O": -1.15}, "mean_basin_volumes_Å3": {"Pb": 24.5, "Cd": 14.2, "Se": 17.1, "I": 49.9, "O": 14.0}}, "structure": {"cell": {"a": 11.211, "b": 5.42, "c": 16.746, "beta": 118.21}, "sites": [["Pb", "4g", 0.2942, 0.25, 0.0048], ["Cd", "2e", 0, 0.8143, 0.25], ["Cd", "4g", 0.0065, 0.2877, 0.0919], ["Se", "4g", 0.2026, 0.2394, 0.629], ["Se", "4g", 0.2303, 0.2477, 0.3454], ["I", "4g", 0.491, 0.2413, 0.8954], ["O", "4g", 0.0738, 0.317, 0.6507], ["O", "4g", 0.1483, 0.0265, 0.0676], ["O", "4g", 0.1368, 0.1561, 0.2372], ["O", "4g", 0.1566, 0.0455, 0.3908], ["O", "4g", 0.1561, 0.4486, 0.5408], ["O", "4g", 0.1558, 0.4886, 0.8567]], "relaxed_in": "r²SCAN", "starting_structure": "a calculated one from the Materials Project"}, "ground_state": {"method": "r²SCAN", "program": "our DFT code", "energy_above_hull_meV_per_atom": 0, "magnetic_order": "none"}, "notes_on_the_results": {"notes": ["The basins leave out 5% of the cell, where the density is under 0.001 electrons per bohr³.", "The remaining notes are on the crystal's structure and ground state.", "The ground state's band edges weren't searched for again with spin–orbit coupling, so its gap with that may be too wide."]}, "run_times": {"this_property": ["Our DFT code, r²SCAN single point with Bader charges (46 atoms, 48 k-points): 79 s on 16 vCPUs (Intel Xeon)."]}}